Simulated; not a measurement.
{"formula": "Ca2IrCuGa", "space_group": "Imm2", "property": "Bader charges", "method": {"name": "r²SCAN, with Bader's analysis of the density", "program": "our DFT code", "known_error": "In our tests on over 100 crystals, our DFT code's and VASP's mean charges of an element differed by 0.01 e in the median, and by about 0.3 e at most, in perchlorates, where our DFT code's match a calculation with all the electrons."}, "notes": ["A Bader charge is not an oxidation state: in a salt it's usually smaller, and in an alloy it also counts how the atoms share the space.", "Our own script averages the atoms' charges, and gives any maximum of the density on a bond between two like atoms of a non-metal or metalloid to those atoms.", "Electrons between the atoms, as in an electride, count as an atom's unless the density has a maximum there.", "The values leave out spin–orbit coupling."], "structure": {"cell": {"a": 4.197, "b": 9.019, "c": 5.404}, "sites": [["Ca", "4d", 0, 0.3053, 0], ["Ir", "2a", 0, 0, 0.2544], ["Cu", "2a", 0, 0, 0.7426], ["Ga", "2b", 0, 0.5, 0.5118]], "relaxed_in": "r²SCAN", "starting_structure": "a calculated one from the Open Quantum Materials Database"}, "values": {"mean_charges_e": {"Ca": 1.33, "Ir": -1.81, "Cu": -0.62, "Ga": -0.24}, "mean_basin_volumes_Å3": {"Ca": 14.3, "Ir": 31.1, "Cu": 20.6, "Ga": 21.9}}, "ground_state": {"method": "r²SCAN", "program": "our DFT code", "energy_above_hull_meV_per_atom": 0, "magnetic_order": "none"}, "run_times": {"this_property": ["Our DFT code, r²SCAN single point with Bader charges (5 atoms, 864 k-points): 35 s on 4 vCPUs (AMD EPYC)."]}}